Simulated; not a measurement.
{"formula": "Sn2SbSe", "space_group": "P4/mmm", "property": "optical response and colour of a metal", "method": {"name": "r²SCAN+rVV10", "program": "dft", "known_error": "In our tests on 21 metals, its reflectance near 633 nm missed the measured one by 4 percentage points in the median, but by 19 to 28 in copper, TiN and AuAl₂, and in an earlier test by 38 in VN."}, "notes": ["The spectrum is that of independent particles, without local fields or spin–orbit coupling. The free electrons' damping isn't calculated, but taken as 0.1 eV. The transitions between bands are smeared by 0.1 eV, and their lifetimes, which would smooth peaks and dips, are left out.", "A reflectance is a flat surface's at normal incidence, and the colour is that of its mirror reflection in daylight. They and ε are means over polarisations. The film is free-standing and has that mean ε, and the sunlight is AM1.5G. The sphere is far smaller than the wavelength, and a value for a range is a mean over photon energy. The dip is the lowest clear local minimum from 390 to 750 nm, and its place is only rough.", "The lowest plasmon is taken as the first energy at which ε₁ rises through zero with an ε₂ under 2, or under 5 if that zero is sharp. The strongest peak of energy loss can lie far higher. Over 8 eV ε₁ often grazes zero, so the plasmon can be many eV wide, and another zero could have counted. Its energy hasn't been tested against measurement."], "values": {"unscreened_plasma_energy_of_free_electrons_eV": 5.38, "least_unscreened_plasma_energy_over_polarisations_eV": 5.2, "polarisation_of_plasmon_and_onset": "none, as they are those of the mean ε", "lowest_plasmon_eV": 15.24, "interband_onset_eV": null, "reflectance_percent": {"450 nm": 73, "550 nm": 69, "633 nm": 72, "650 nm": 73}, "permittivity_at_633_nm": {"ε1": -18, "ε2": 31}, "dip_in_reflectance": {"wavelength_nm": 570, "reflectance_percent": 69}, "interband_ε2": {"0.5 eV": 27, "0.75 eV": 33, "1 eV": 43, "1.25 eV": 53, "1.5 eV": 58, "2 eV": 29, "3 eV": 13, "5 eV": 3.2}, "plasmonic_quality_−ε1/ε2_at_633_nm": 0.58, "colour_CIELAB": {"L*": 87, "a*": 2, "b*": -2, "C*": 3}, "sunlight_absorbed_by_an_opaque_piece_percent": 30, "daylight_through_a_10_nm_film_percent": 13, "width_of_hyperbolic_range_eV": 0.0, "absorption_of_a_small_sphere_in_water_um2_per_um3": {"400 to 700 nm": 9.5, "700 to 1350 nm": 2.6}, "mean_interband_ε2_from_800_to_2500_nm": 44}, "structure": {"cell": {"a": 4.25, "c": 6.096}, "sites": [["Sn", "1a", 0, 0, 0], ["Sn", "1d", 0.5, 0.5, 0.5], ["Sb", "1b", 0, 0, 0.5], ["Se", "1c", 0.5, 0.5, 0]], "relaxed_in": "r²SCAN+rVV10", "starting_structure": "a calculated one from the Open Quantum Materials Database"}, "ground_state": {"method": "r²SCAN+rVV10", "program": "dft", "energy_above_hull_meV_per_atom": 46, "magnetic_order": "none"}, "notes_on_the_results": {"notes": ["The free electrons' plasma energy is 5.38 eV (5.2 across c and 5.7 along c). The mean ε₁ first rises through zero at 0.79 eV, but with an ε₂ of 40 that is too damped to count as a plasmon. The lowest zero that is sharp, or has little loss, is the plasmon at 15.24 eV.", "Up to 8 eV, the mean ε₂ of the transitions between bands has local peaks of 59 at 1.4 eV and 5.3 at 6.7 eV. It is already over 1 at 0.3 eV, the lowest energy that is looked at, so no onset is given. A clear window, in which it stays under 1 just above the plasmon, is looked for only where the plasmon lies under 5 eV.", "At 633 nm, depending on the polarisation, it reflects 73% across c and 70% along c, a contrast of 3 points.", "The absorption of a small sphere of it in water has no strong, clear peak between 0.5 and 5 eV, but rises to 169 μm² per μm³ by 5 eV. The sphere's plasmon needs ε₁ near −3.5 and a small ε₂.", "From 0.76 eV to 1.48 eV, ε₁ is negative for one polarisation and positive for another, and that is the widest of several such stretches. But to count as hyperbolic it has to be larger in size than ε₂ in both, and no such range is 0.05 eV wide. Within that stretch it comes nearest at 1.34 eV, where ε is 19 + 63i across c and −15 + 46i along c."]}, "run_times": {"this_property": ["r²SCAN+rVV10 single point with independent-particle optics (4 atoms, 490 k-points, 245-point k-mesh for the optics, 61 bands, k·p interpolation between the k-points): 38 s on 4 vCPUs (Intel Xeon)."]}}